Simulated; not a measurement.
{"formula": "Ti5MoSn2", "space_group": "I4/mmm", "property": "magnetic moments under pressure", "method": {"name": "r²SCAN, from cells of slightly less and more volume with the shape and atoms relaxed, at 0 K", "program": "dft", "known_error": "In our tests of r²SCAN on three strongly magnetic metals, the net moment's fall with pressure was within 12% of the measured one in two of them, but three times too small in YFe₂, and in 29 crystals whose d ln m/d ln V was 1 or more, another meta-GGA found no magnetic order in half, and typically differed by a factor of two in the rest."}, "notes": ["The values leave out spin–orbit coupling.", "The remaining notes are on the crystal's structure and ground state.", "r²SCAN can give a metal moments that are too large, or that the real one lacks, and can choose the wrong order."], "values": {"log_moment_slope_with_log_volume": 6.64, "hydrostatic_bulk_modulus_GPa": 129}, "structure": {"cell": {"a": 4.81, "c": 12.168}, "sites": [["Ti", "2a", 0, 0, 0], ["Ti", "8g", 0, 0.5, 0.1154], ["Mo", "2b", 0, 0, 0.5], ["Sn", "4e", 0, 0, 0.2504]], "relaxed_in": "r²SCAN", "starting_structure": "a calculated one from the Alexandria database"}, "ground_state": {"method": "r²SCAN", "program": "dft", "energy_above_hull_meV_per_atom": 68, "magnetic_order": "antiferromagnetic"}, "notes_on_the_results": {"notes": ["With 2% less and more volume (steps of 0.02 in ln V), and the shape and atoms relaxed, in the same magnetic order, the pressure changes by +2.68 and −2.47 GPa, which is a bulk modulus of 129 GPa. Each 1% of volume changes a by 0.36% and c by 0.27%.", "The integral of the spin density's size, which is 0.17 μB per atom, changes by −14.00% when squeezed and by +12.56% when stretched, so d ln m/d ln V is 6.64."]}, "run_times": {"this_property": ["r²SCAN relaxation in a fixed cell, 6 runs (16 atoms, 300 k-points, spin-polarised): from 73 s (2 steps) to 2.1 min (3 steps) on 16 vCPUs (Intel Xeon), summing to 9.7 min."]}}